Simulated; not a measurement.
{"formula": "Sr2Bi2O7", "space_group": "Imma", "property": "point defect", "of": {"defect": "interstitial Bi"}, "method": {"name": "DD-RSH-CAM supercell at one k-point, with the atoms held where r²SCAN left them after a search in PBEsol, and corrected for its size", "program": "VASP 6.6.1, with our DFT code for the band gap and the permittivities, and pydefect 0.10.1 for the correction"}, "notes": ["Charges from +5 to +1 were calculated, in a supercell of 88 atoms whose images lie 11.1 Å apart. There, at one mean-value k-point, away from Γ, VASP relaxed 19 defect structures with PBEsol, and then, with r²SCAN, the best at each charge that the defect held. A relaxation stops, often at its first step in the second functional, once it is predicted to gain under 4 meV more in the first or 8 meV in the second, and that gain is counted. One that runs out of steps may have up to 50 meV left. The size correction (after Kumagai and Oba) uses a static permittivity of 15 to 24 by axis.", "Each charge's spin was chosen at a k-point that splits degenerate levels, and in PBEsol unless another came close there, so a higher one may be the true one. Only its likeliest places were calculated, so a lower one may have been missed. Only the nearest neighbours are listed, so longer bonds may be left out.", "In our tests on nine oxides of Zn, Cd or main-group metals, DD-RSH-CAM's gap was always wider than the measured one, by 0.7 eV on average. So this gap may be too wide, and levels may lie nearer one edge or both than is given."], "caution": "Some of these results are doubtful; see the notes after them.", "structure": {"cell": {"a": 7.814, "b": 10.811, "c": 7.892}, "sites": [["Sr", "4a", 0, 0, 0], ["Sr", "4c", 0.25, 0.25, 0.25], ["Bi", "4b", 0, 0, 0.5], ["Bi", "4d", 0.25, 0.25, 0.75], ["O", "4e", 0, 0.25, 0.8526], ["O", "8h", 0, 0.0949, 0.2747], ["O", "16j", 0.2115, 0.1185, 0.5599]], "relaxed_in": "r²SCAN", "starting_structure": "a guess, made by putting other elements into another crystal's structure, and relaxing or resizing it with learned potentials"}, "values": {"host_band_gap_eV": 2.65, "stable_charges": null, "transition_levels": [{"charges": "+5/+2", "above_valence_band_eV": 1.69, "below_conduction_band_eV": 0.96}, {"charges": "+2/+1", "above_valence_band_eV": null, "below_conduction_band_eV": null}, {"charges": "+1/0", "above_valence_band_eV": null, "below_conduction_band_eV": null}]}, "ground_state": {"method": "r²SCAN", "program": "our DFT code", "energy_above_hull_meV_per_atom": 0, "magnetic_order": "none"}, "notes_on_the_results": {"notes": ["VASP then ran DD-RSH-CAM on five of the defect's structures and on the perfect cell, with the atoms held. Those are the states that were stable in r²SCAN or might become so, and the hybrid hasn't tested any other charge. The valence-band top is the perfect cell's highest level, moved by r²SCAN's step from its k-point to the true top, and the gap of 2.6 eV is DD-RSH-CAM's by our DFT code. These values leave out spin–orbit coupling, which widens the ground state's gap by 0.04 eV. DD-RSH-CAM's share of exact exchange falls from 100% at short range to 20% at long range, which is the inverse of the crystal's electronic permittivity, and is half way between at 0.4 Å.", "As the Fermi level rises through the gap, the defect's charge seems to go from +5 to +2, then +1, then 0. (+5/+2) lies 1.69 eV above the valence-band top and 0.96 eV below the conduction-band bottom. It takes more than one electron at once (negative U), and there the charge +4 lies 0.01 eV higher and +3 lies 0.22 eV higher. (+2/+1) isn't settled: at a charge of +1, a further electron may well be held like the one before it, but this method can't show by how much. (+1/0) isn't settled: at a charge of +1, a further electron may well be held like the one before it, but this method can't show by how much. It isn't known whether the defect can turn negative.", "Counting from the valence-band top, the study from r²SCAN's energies, in HSE06's gap of 1.7 eV, has (+5/+4) at 0.83 eV; (+4/+3) at 1.00 eV; (+3/+2) at 1.20 eV; (+2/+1) not settled; (+1/0) not settled. That puts (+5/+4) 0.84 eV, (+4/+3) 0.67 eV and (+3/+2) 0.47 eV below HSE06's conduction-band bottom. Not all of that study's levels are settled.", "At a charge of +2, with one unpaired electron and 76% of the atoms' spin on five O, it has 6 O at 2.09 to 2.31 Å, and 2 O atoms have moved 0.6 to 0.8 Å off their sites. At a charge of +5, it has 7 O at 2.14 to 2.30 Å.", "At a charge of +2, DD-RSH-CAM leaves a force of 0.9 eV/Å, net of any in the perfect cell, on an atom, so that state might gain up to some tenths of an eV by relaxing.", "At a charge of +5 the correction for the cell's size is 3.8 eV. It takes the charge as a point, and hasn't been tested here at so high a charge, so what rests on that state is less sure than usual.", "These further numbers aren't settled. By DD-RSH-CAM's own states, at +5, +4, +3, +2 and +1, (+2/+1) lies 0.31 eV inside the conduction band. The energy of so spread an electron depends on the cell. At its one k-point, the perfect crystal's lowest empty level lies 0.49 eV above the conduction-band bottom, and the electron gains up to 0.33 eV by exchange with itself.", "The remaining notes are on the crystal's structure and ground state.", "At its size, the gap in r²SCAN is typically 20 to 40% too narrow, by our tests, and can be under half the real one."], "on_the_method": {"known_error": "This sort of defect wasn't checked systematically, but donors' levels deeper than 0.1 eV were 0.4 eV from measured ones on average, and anion vacancies' 0.2 eV."}}, "run_times": {"this_property": ["Our DFT code, r²SCAN DFPT permittivity and Born charges with their ground state (22 atoms, 4×4×4 k-mesh, further k-points of its own for the field's response): 75 s on 16 vCPUs (AMD EPYC).", "Our DFT code, RPA@r²SCAN dielectric matrix at one q-point with its ground state (22 atoms, 1 k-point, 1,391 empty bands, 150 eV screening cutoff): 28 s on 16 vCPUs (AMD EPYC).", "Our DFT code, DD-RSH-CAM single point (22 atoms, 48 k-points): 27 min on 16 vCPUs (AMD EPYC).", "Our DFT code, DD-RSH-CAM's screened stand-in single point with band energies (22 atoms, 48 k-points, bands at 3 k-points): 37 min on 16 vCPUs (AMD EPYC).", "Our DFT code, r²SCAN single point (22 atoms, 3×3×3 k-mesh): 12 s on 4 vCPUs (AMD EPYC).", "Our DFT code, HSE06 single point with band energies (22 atoms, 48 k-points, bands at 3 k-points): 16 min on 16 vCPUs (AMD EPYC).", "Our DFT code, r²SCAN single point with band energies (22 atoms, 4×4×4 k-mesh, bands at 4 k-points): 23 s on 4 vCPUs (AMD EPYC).", "Our DFT code, r²SCAN DFPT Γ-point phonons, permittivity and Born charges with their ground state (22 atoms, 4×4×4 k-mesh, further k-points of its own for the field's response): 2.1 min on 16 vCPUs (AMD EPYC).", "pydefect, finite-size charge corrections, 32 runs: 2 to 4 s each on 4 vCPUs (AMD EPYC), summing to 1.7 min.", "Its runs, timed or not, include those on the perfect crystal, and the semilocal search for the defect's structures."]}}